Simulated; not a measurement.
{"material": "amorphous SiO₂/largely crystalline HfO₂ with an oxide layer of 75% La and 25% Tl", "family": "dipole layers between amorphous silica and largely crystalline hafnia", "design": {"dopant": "Tl", "codopant": "La", "share": 75}, "added_cations_1e14_per_cm2": {"La": 5.44, "Tl": 1.81}, "method": "Learned potentials made this structure. NEP89 quenched the two films, and PET-MAD relaxed them, and then, with every mass set to 25 u, melted the middle of the stack at 5000 K, held it at 3200 K for 4.5 ps, cooled it to 1400 K in 9 ps and then to 100 K, and relaxed it. r²SCAN at 500 eV (PAW, Γ point, dipole correction) then relaxed it for up to 12 steps, towards 0.12 eV/Å. Atoms tagged 0 stayed where the potentials put them, and those tagged 2 moved as one body. The undoped stacks' and crystalline oxides' values were calculated beforehand in the DFT code, with the same PAW files. A threshold shift is the vacuum step of a blank, which is the same stack with a layer of HfO₂, less this stack's.", "check_against_measurements": "This method missed its check: for six elements, differences between mean shifts were 0.32 V off, where 0.25 was allowed and predicting no change gives 0.44. That supports a large change's direction, and not its size. The other quantities are unchecked. No measured shift was compared for Tl.", "limits": "There is no silicon channel, gate metal or fixed charge, and the layer was put at the interface by hand. The potentials have no explicit long-range electrostatics. PET-MAD's energies favour large dipoles more than r²SCAN's do, so it probably exaggerates differences between layers. The slab's free faces can set its gap. The melt's height is fixed by an assumed volume for each oxide, which the added thickness mostly repeats.", "note": "This is one small glass. Its step scatters from glass to glass by 0.6 to 1.2 V, depending on the layer, so only the mean of many is a prediction. A state's shares are as the DFT code divides it among the atoms, and another division would give other shares.", "zero_of_the_shifts": "The blank only adds HfO₂ to HfO₂, which should shift nothing, yet its vacuum step lies 0.26 ± 0.05 V from that of the stack with no layer, for an unknown cause. So the zero of these shifts is unsure by about that much, and those from the blank were mostly more negative than the measured ones.", "threshold_shift_of_all_cells_V": {"mean": -0.825, "standard_error": 0.069, "cells": 127, "mean_from_the_stack_with_no_layer": -0.556}, "r2SCAN": {"vacuum_step_hafnia_less_silica_eV": -0.505, "slab_gap_eV": 3.911, "highest_filled_state_shares": {"O": 0.77, "Si": 0.02, "Hf": 0.01, "Tl": 0.18, "La": 0.01}, "lowest_empty_state_shares": {"O": 0.42, "Si": 0.01, "Hf": 0.07, "Tl": 0.34, "La": 0.17}, "threshold_shift_V": -0.89, "largest_force_left_eV_per_angstrom": 0.11, "dopants": {"La": {"effective_coordination_number": 5.07, "oxygen_bond_angstrom": 2.423, "share_of_its_oxygens_on_Si": 0.56, "share_of_its_oxygens_on_Hf": 0.52}, "Tl": {"effective_coordination_number": 2.31, "oxygen_bond_angstrom": 2.564, "share_of_its_oxygens_on_Si": 0.83, "share_of_its_oxygens_on_Hf": 0.17}}, "Si_O_Si_bridges": 39, "oxygens_on_one_Si": 18, "O_O_bonds": 0}, "structure_from_the_learned_potentials": {"cell_angstrom": [10.5, 10.5, 29.0], "elements": "O O Si O Si O O O O O Si Si O O O O O O O Si O O Si O O O O O Si O O O O Si O Si O Si O O Si O O O Si O O O Si O Si Si Si Si Si O O O O O O O O O Si Si Si Si O Si O Si O O O Hf O O O O O O O Hf Hf O O O O O Hf Hf O O O O O O Hf Hf O O Hf O Hf O O Hf Hf O Hf Hf O O Hf O Hf O O Hf O O O O O O Hf O Hf O O Hf O O O Hf O Hf Hf O O Hf Hf O O O Tl O O La La La Tl O O O La La O La O O", "tags": "111011001000011111000100110010101011101010011011010000000011000001111111212212121112222111212211112111111221122112221222212122221122111211222112111111111111111111", "positions_angstrom": [[0.455, 2.228, 12.511], [0.02, 4.879, 9.564], [2.602, 0.258, 9.17], [2.556, 7.418, 8.507], [9.719, 1.236, 12.06], [6.419, 10.15, 15.803], [2.048, 0.667, 7.68], [3.734, 3.728, 5.746], [1.49, 9.641, 9.66], [0.396, 8.59, 7.462], [4.088, 7.032, 8.156], [5.14, 9.681, 6.627], [4.251, 5.845, 7.069], [2.722, 1.722, 9.837], [3.928, 9.876, 9.543], [6.372, 3.931, 12.313], [0.181, 7.479, 9.81], [1.73, 6.221, 11.354], [7.866, 5.01, 7.357], [4.957, 4.532, 6.431], [5.914, 10.472, 7.829], [8.195, 0.006, 9.127], [1.022, 4.642, 8.32], [4.654, 8.32, 7.366], [4.398, 8.754, 15.545], [6.306, 9.002, 10.024], [7.579, 8.41, 7.658], [7.849, 2.363, 8.097], [7.456, 1.77, 19.356], [9.134, 9.117, 5.585], [7.444, 5.331, 20.086], [1.551, 3.405, 7.408], [6.702, 1.867, 10.461], [1.189, 8.236, 8.81], [9.25, 9.745, 15.096], [0.223, 6.092, 10.729], [4.133, 8.372, 11.767], [7.139, 3.821, 8.177], [2.427, 2.591, 14.314], [9.204, 5.132, 5.214], [2.043, 2.163, 12.812], [6.347, 9.361, 5.552], [3.873, 10.435, 5.954], [2.459, 4.45, 9.299], [4.744, 8.644, 10.314], [7.524, 7.031, 5.471], [4.644, 3.582, 10.384], [10.271, 10.22, 12.041], [2.306, 0.413, 6.096], [7.303, 4.009, 14.914], [7.704, 5.474, 5.809], [7.001, 9.549, 8.652], [0.225, 5.644, 5.602], [2.143, 3.384, 5.866], [7.676, 8.526, 6.032], [5.615, 3.677, 7.647], [6.231, 4.824, 5.402], [2.024, 1.841, 5.363], [4.722, 7.067, 9.644], [9.309, 1.814, 10.545], [0.423, 7.21, 5.146], [0.58, 5.734, 7.196], [1.295, 9.807, 5.43], [1.266, 4.502, 5.037], [0.193, 8.676, 5.87], [6.037, 3.654, 13.962], [6.21, 3.385, 10.806], [8.053, 1.552, 9.562], [7.061, 4.29, 9.741], [5.909, 8.655, 16.226], [9.072, 7.566, 18.269], [3.06, 3.26, 10.227], [9.171, 6.842, 22.128], [2.084, 2.746, 18.154], [7.422, 9.595, 23.902], [5.674, 8.306, 23.522], [2.153, 0.137, 18.23], [2.176, 4.322, 21.938], [5.641, 7.896, 17.756], [3.926, 1.912, 23.961], [3.716, 8.145, 19.551], [7.482, 0.306, 20.057], [1.818, 9.585, 14.93], [9.178, 3.063, 23.526], [0.423, 0.478, 22.428], [5.68, 4.314, 21.942], [0.427, 1.912, 23.955], [3.921, 2.934, 19.906], [0.464, 0.247, 20.297], [9.748, 10.134, 18.117], [9.172, 8.307, 23.52], [9.104, 9.079, 19.708], [3.919, 9.596, 23.896], [7.423, 7.154, 23.949], [3.869, 0.174, 20.335], [0.392, 2.938, 19.985], [4.024, 5.443, 20.272], [0.174, 1.334, 16.46], [7.423, 5.723, 22.422], [0.219, 9.85, 16.262], [2.61, 3.383, 11.805], [8.809, 2.219, 18.542], [3.961, 1.411, 18.491], [1.074, 7.822, 16.903], [4.078, 6.458, 18.432], [3.921, 7.156, 23.948], [3.924, 4.352, 23.894], [2.146, 4.022, 19.818], [2.115, 9.473, 19.881], [0.419, 9.597, 23.893], [3.922, 5.725, 22.422], [5.545, 9.232, 19.692], [7.488, 2.898, 20.527], [7.428, 1.91, 23.963], [3.924, 0.478, 22.434], [0.425, 4.353, 23.89], [5.729, 4.029, 19.892], [5.677, 9.565, 21.944], [2.174, 6.845, 22.124], [5.678, 3.06, 23.529], [2.176, 1.592, 22.14], [3.578, 6.275, 16.484], [5.673, 6.838, 22.132], [0.563, 8.136, 19.817], [2.171, 9.568, 21.938], [9.176, 4.317, 21.939], [2.176, 3.064, 23.524], [5.677, 1.589, 22.147], [0.392, 1.455, 18.505], [4.114, 2.029, 16.576], [9.174, 1.593, 22.142], [7.425, 0.475, 22.435], [0.342, 5.468, 20.285], [7.276, 8.327, 19.949], [4.659, 4.518, 14.193], [2.172, 8.308, 23.518], [2.41, 7.009, 13.819], [9.18, 4.096, 19.853], [0.423, 5.727, 22.416], [7.428, 4.351, 23.897], [9.168, 9.568, 21.942], [0.309, 6.598, 18.479], [2.646, 7.782, 15.561], [0.424, 7.157, 23.944], [5.215, 10.391, 18.184], [8.554, 1.471, 13.135], [8.04, 8.414, 13.378], [2.699, 0.692, 12.596], [6.072, 2.279, 18.651], [3.706, 5.865, 12.291], [4.134, 0.61, 14.777], [7.996, 1.351, 15.289], [9.73, 4.602, 13.735], [5.811, 2.037, 14.136], [9.568, 4.998, 18.043], [9.613, 6.051, 11.856], [3.005, 3.912, 16.07], [7.49, 6.095, 17.317], [6.914, 7.538, 15.612], [1.62, 9.049, 12.382], [5.478, 5.037, 18.125], [2.184, 5.496, 18.401]]}, "structure_after_r2SCAN": {"cell_angstrom": [10.5, 10.5, 29.0], "elements": "O O Si O Si O O O O O Si Si O O O O O O O Si O O Si O O O O O Si O O O O Si O Si O Si O O Si O O O Si O O O Si O Si Si Si Si Si O O O O O O O O O Si Si Si Si O Si O Si O O O Hf O O O O O O O Hf Hf O O O O O Hf Hf O O O O O O Hf Hf O O Hf O Hf O O Hf Hf O Hf Hf O O Hf O Hf O O Hf O O O O O O Hf O Hf O O Hf O O O Hf O Hf Hf O O Hf Hf O O O Tl O O La La La Tl O O O La La O La O O", "tags": "111011001000011111000100110010101011101010011011010000000011000001111111212212121112222111212211112111111221122112221222212122221122111211222112111111111111111111", "positions_angstrom": [[0.394, 2.357, 12.377], [-0.01, 4.849, 9.535], [2.612, 0.284, 9.162], [2.556, 7.418, 8.507], [9.63, 1.38, 12.012], [6.281, 10.194, 15.589], [2.048, 0.667, 7.68], [3.734, 3.728, 5.746], [1.498, 9.654, 9.647], [0.396, 8.59, 7.462], [4.088, 7.032, 8.156], [5.14, 9.681, 6.627], [4.251, 5.845, 7.069], [2.77, 1.772, 9.761], [3.935, 9.898, 9.497], [6.363, 4.04, 12.273], [0.152, 7.489, 9.78], [1.669, 6.172, 11.257], [7.866, 5.01, 7.357], [4.957, 4.532, 6.431], [5.914, 10.472, 7.829], [8.174, 0.018, 9.146], [1.022, 4.642, 8.32], [4.654, 8.32, 7.366], [4.212, 8.857, 15.282], [6.294, 9.009, 10.017], [7.579, 8.41, 7.658], [7.849, 2.363, 8.097], [7.175, 1.846, 19.054], [9.134, 9.117, 5.585], [7.16, 5.392, 19.725], [1.551, 3.405, 7.408], [6.654, 1.9, 10.446], [1.189, 8.236, 8.81], [9.07, 9.783, 14.841], [0.159, 6.082, 10.678], [4.089, 8.438, 11.731], [7.139, 3.821, 8.177], [2.334, 2.649, 14.168], [9.204, 5.132, 5.214], [1.97, 2.24, 12.668], [6.347, 9.361, 5.552], [3.873, 10.435, 5.954], [2.48, 4.508, 9.235], [4.728, 8.674, 10.292], [7.524, 7.031, 5.471], [4.654, 3.656, 10.34], [10.11, 10.345, 11.988], [2.306, 0.413, 6.096], [7.103, 4.299, 14.919], [7.704, 5.474, 5.809], [7.001, 9.549, 8.652], [0.225, 5.644, 5.602], [2.143, 3.384, 5.866], [7.676, 8.526, 6.032], [5.615, 3.677, 7.647], [6.231, 4.824, 5.402], [2.024, 1.841, 5.363], [4.718, 7.083, 9.644], [9.264, 1.919, 10.483], [0.423, 7.21, 5.146], [0.58, 5.734, 7.196], [1.295, 9.807, 5.43], [1.266, 4.502, 5.037], [0.193, 8.676, 5.87], [5.939, 3.808, 13.898], [6.207, 3.438, 10.79], [8.01, 1.57, 9.552], [7.079, 4.313, 9.726], [5.717, 8.708, 15.959], [8.787, 7.602, 17.955], [3.085, 3.312, 10.156], [8.892, 6.926, 21.798], [1.811, 2.785, 17.884], [7.143, 9.679, 23.572], [5.396, 8.39, 23.192], [1.842, 0.173, 17.893], [1.897, 4.406, 21.608], [5.432, 7.944, 17.464], [3.647, 1.996, 23.631], [3.442, 8.227, 19.231], [7.198, 0.382, 19.74], [1.637, 9.705, 14.699], [8.899, 3.147, 23.196], [0.144, 0.562, 22.098], [5.401, 4.398, 21.612], [0.148, 1.996, 23.625], [3.634, 3.016, 19.62], [0.207, 0.327, 19.975], [9.448, 10.205, 17.815], [8.894, 8.391, 23.19], [8.814, 9.114, 19.386], [3.64, 9.68, 23.566], [7.144, 7.238, 23.619], [3.577, 0.245, 20.014], [0.085, 3.014, 19.673], [3.76, 5.524, 19.957], [-0.149, 1.407, 16.172], [7.144, 5.807, 22.092], [0.025, 9.912, 16.015], [2.584, 3.446, 11.701], [8.498, 2.283, 18.188], [3.663, 1.47, 18.228], [0.835, 7.91, 16.633], [3.845, 6.539, 18.149], [3.642, 7.24, 23.618], [3.645, 4.435, 23.564], [1.854, 4.097, 19.504], [1.83, 9.524, 19.562], [0.14, 9.681, 23.563], [3.643, 5.809, 22.092], [5.276, 9.314, 19.379], [7.228, 2.969, 20.223], [7.149, 1.994, 23.633], [3.645, 0.562, 22.104], [0.146, 4.437, 23.56], [5.448, 4.091, 19.574], [5.398, 9.649, 21.614], [1.895, 6.928, 21.794], [5.399, 3.144, 23.199], [1.898, 1.676, 21.81], [3.364, 6.386, 16.208], [5.394, 6.922, 21.802], [0.284, 8.197, 19.505], [1.892, 9.652, 21.608], [8.897, 4.401, 21.609], [1.898, 3.148, 23.194], [5.398, 1.673, 21.817], [0.1, 1.527, 18.222], [3.908, 2.113, 16.354], [8.895, 1.677, 21.812], [7.146, 0.559, 22.105], [0.057, 5.541, 19.953], [6.994, 8.402, 19.672], [4.529, 4.634, 14.037], [1.894, 8.392, 23.188], [2.219, 7.137, 13.623], [8.892, 4.19, 19.522], [0.144, 5.811, 22.086], [7.149, 4.435, 23.567], [8.889, 9.652, 21.612], [0.027, 6.67, 18.153], [2.449, 7.911, 15.346], [0.145, 7.241, 23.614], [4.907, 10.445, 17.855], [8.491, 1.731, 13.076], [7.843, 8.56, 13.08], [2.604, 0.768, 12.417], [5.778, 2.334, 18.376], [3.652, 5.959, 12.193], [4.057, 0.709, 14.587], [7.905, 1.395, 15.233], [9.578, 4.634, 13.614], [5.758, 2.2, 14.081], [9.325, 5.042, 17.695], [9.529, 6.077, 11.781], [2.84, 4.024, 15.896], [7.219, 6.026, 16.865], [6.665, 7.589, 15.269], [1.462, 9.147, 12.274], [5.178, 5.062, 17.792], [1.931, 5.557, 18.075]]}, "run_times": ["melt and quench of 2 cells with the learned potential PET-MAD, 64 runs (162 atoms): 4,202 to 8,250 s each on 4 vCPUs (AMD EPYC).", "r²SCAN relaxation, 127 runs (162 atoms): 141 to 1,299 s each on 16 vCPUs (AMD EPYC, Intel Xeon).", "HSE06 single point, 4 runs (162 atoms): 503 to 770 s each on 16 vCPUs (AMD EPYC, Intel Xeon)."]}